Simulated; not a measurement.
{"title": "Selective deposition: a molecule's loss from a full layer of Et₂S₂ [diethyl disulfide] on bare W(110), by heat", "notation": "A star marks what is bound to the surface. Where an atom or a bond is called the face's, it may be the layer's.", "scope": "Only a few sorts of loss were searched, and “the by-product” is whatever leaves the layer. The molecule's going back as it came isn't among them. What a scission leaves on the metal wasn't followed further. No other isomer of what leaves was searched.", "series": [{"series": "Selective deposition: a molecule's loss from a layer of Et₂S₂ [diethyl disulfide] on each surface, by heat", "what_changes": "the surface"}, {"series": "Selective deposition: a molecule's loss from a layer of each inhibitor on bare W(110), by heat", "what_changes": "the inhibitor"}], "method": {"slab": "The slab was cut from the bulk crystal, with 4 atomic layers. The lowest 2 are held at the bulk's places. Its pattern was then repeated in a wider cell. It carries a layer of C₂H₅S from Et₂S₂, held by S–W bonds (Et₂S₂ → 2 C₂H₅S*), with 4 in the cell, or 2.7 per nm². Learned potentials proposed that packing, and it's full by our own criterion. For each sort of loss up to three molecules were tried, from the half that the potential finds better held (or the nearest pairs, for a disulfide), and the easiest is given. A weaker one may go sooner, and the last ones later. For this record DFT relaxed all but the 42 held atoms of the slab's 148 (W₈₄C₁₆H₄₀S₈), in a periodic cell of 12.94 by 12.94 Å at 118° (1.48 nm²) that is 27.5 Å high.", "dft": "Plane-wave PAW DFT, with a cutoff of 510 eV (around which the plane waves fade out), a 2×2 mesh of k-points shifted from Γ by 0.5 and 0.5 of a step, Gaussian smearing of 0.2 eV and a dipole correction. Each gas is one molecule in a box, at the same cutoff. Structures were converged on r²SCAN+rVV10's own forces, to 0.03 eV/Å unless a doubt says otherwise, by our optimiser, in which a learned potential only chooses the next point. Each energy is then a single point with a search for lower electronic states, magnetic ones included. The values in optB88-vdW, rev-vdW-DF2 and RPBE are such single points on r²SCAN+rVV10's structures, and not those methods' own minima or saddles. RPBE has no dispersion term, so can put a state that dispersion binds, as it does a large adsorbed molecule, far too high.", "search_for_reactions": "The sorts of reaction were chosen by rule, from the molecule's groups and the face's sites. Each was searched with the potential PET-MAD (PET-MAD-S 1.6, learned from r²SCAN without spin), with D3(BJ) added, from many conformers at a few sites of each kind, by climbing from half-made bonds and by driving them. DFT followed the likeliest paths of the likeliest sorts, going by their tops and by how firmly their products are held. A product is its own path's, and a lower one may lie at another site. A saddle has a negative curvature in DFT, and was followed down on both sides. No barrier was searched for between the layer and a path's own start. A lower path, or another reaction altogether, may exist.", "warnings": "The optimiser's points go through the program's interface for dynamics, which can warn of a trajectory's energy whenever the search jumps to an unrelated structure. A real change of electronic state at a given structure shows against its single point, and is then listed as a doubt.", "states": "All of these are r²SCAN+rVV10's, unless a key names another method. An atom's number is its place in the cell, and a bonded neighbour is any atom within about 1.3 times the sum of the covalent radii, which at a saddle can be a mere contact. Energies count from the surface before the step, with any arriving gas far away. An imaginary wavenumber is from DFT's curvature along a direction that the optimiser's model gave, so its size is a lower limit. The dipole is the whole cell's, and is positive where its positive end is on top. Lists of vibrations hold the other atoms still, and so can give a smaller imaginary one. Positions are those of the molecule and the atoms that hold it, with the vacuum along +z."}, "known_errors": ["This method's transition states missed our check against measurements: r²SCAN+rVV10 put 18 of 19, mostly of small molecules on silicon and metals, lower against the gas than experiments do, and was off by 0.38 eV on average (76% of their mean size, or 3.7 decades in a rate at 250 °C), and rev-vdW-DF2 by 0.30 eV (59%). A second check judged r²SCAN+rVV10's mean errors by pass marks that we fixed beforehand. Its measurements are mostly of small molecules, and its desorptions mostly of weakly bound ones, near 200 K. The 55 free-energy barriers to desorption from metals were 22% off, mostly too high, which passes, but is no better than guessing one value for all (rev-vdW-DF2 was 30% off, mostly too low, and misses). Without Au and Ag r²SCAN+rVV10's error is 32%, which would miss. The 31 on bare oxides and graphite were 18% off, which passes (rev-vdW-DF2 was 29% off, and misses). The 20 prefactors of desorption were 1.5 decades off, mostly too high, which only just passes, but is no better than guessing one value for all. The 16 free-energy barriers to a first reaction on metals were 26% off, mostly too low, which misses (rev-vdW-DF2 was 26% off, mostly too low, and misses). The 14 free-energy barriers to a layer's decomposition on metals were 51% off, mostly too high, which misses, and is no better than guessing one value for all (rev-vdW-DF2 was 50% off, and misses). The worst was four times too high, in a perfect layer that left its fragments no free site, and 3 more layers gave no value. The 10 chances that a precursor reacts at a collision were 4.2 decades off, too high in 8, which misses, and is no better than guessing one value for all (rev-vdW-DF2 was 4.0 decades off, too high in 8, and misses). About half of those references are our estimates from the dose that saturates a face, whereas the calculation is for its best site. The 12 chances that H₂ or CH₄ reacts at a collision with a metal were 1.6 decades off, too high in 12, which passes (rev-vdW-DF2 was 1.0 decades off, too high in 10, and passes). The 43 full layers' densities were 27% off, which misses. On metals the outcome was right for 42 of 43 molecules that react on heating, and 18 of 27 that leave whole, which misses. Another 5 of its slowest cases hadn't ended. No rate was checked for a precursor of Mo, Ru or Hf, on a native oxide, or for any precursor on a layer.", "Outside the rates, energies are electronic ones, extrapolated to no smearing, with no zero-point, thermal or entropy terms and no spin–orbit coupling. They hold for this slab and coverage, and the slab's size wasn't varied for this case.", "The layer is one small, perfect patch, and its neighbours' rearranging adds noise to every energy. A molecule beside a gap, a step or an earlier loss may go much sooner. One that has made further bonds to the face or to its neighbours, which this layer leaves out, may go much later.", "These are calculated steps on ideal slabs, and no forecast of whether or where a film grows, even where the methods agree. A rule that we built on such steps called 22 of 50 published cases of selective deposition rightly (44%), where always saying “no selectivity” gets 25."], "doubts": ["Some of these results are doubtful; see the notes after them."], "reactions": [{"sort": "S–C scission", "equation": "C₂H₅S* → C₂H₅* + S*", "reacting_bonds": {"where_the_path's_search_began": "with the C brought to a W atom bonded to one S and ten W, for the second molecule that was tried", "bonds_to_break": ["S119–C118"], "pairs_that_the_search_drew_together": ["C118–W65"]}, "outcome": "One saddle was found on the path.", "values": [{"quantity": "energy of the highest saddle, from the surface before it", "eV": {"optB88-vdW": 0.31, "rev-vdW-DF2": 0.26, "RPBE": 0.42}}, {"quantity": "reaction energy with all the products on the surface, from the surface before it", "eV": {"optB88-vdW": -0.7, "rev-vdW-DF2": -0.71, "RPBE": -0.5}}], "states": [{"state": "the path's start", "is": "a minimum", "energy_eV": 0.03, "lengths_Å": {"S119–C118": 1.89, "C118–W65": 3.1}}, {"state": "the saddle", "is": "a saddle", "lengths_Å": {"S119–C118": 2.22, "C118–W65": 2.56}, "imaginary_wavenumber_per_cm": 331, "bonded_neighbours_Å": {"W65": "S119 2.54, C118 2.56, 10 W at 2.70 to 3.20", "C118": "H123 1.09, H124 1.11, C117 1.51, S119 2.22, W65 2.56", "S119": "C118 2.22, W64 2.38, W82 2.38, W65 2.54"}, "bader_charges_e": {"W65": 0.32, "C118": -0.22, "S119": -0.74}, "work_function_eV": 2.81, "dipole_e_Å": 1.83}, {"state": "the path's end", "is": "a minimum", "lengths_Å": {"S119–C118": 3.24, "C118–W65": 2.26}, "bonded_neighbours_Å": {"W65": "C118 2.26, 10 W at 2.68 to 3.27, S119 2.97", "C118": "H124 1.09, H123 1.10, C117 1.53, W65 2.26", "S119": "W64 2.36, W82 2.44, W81 2.53, W65 2.97"}, "bader_charges_e": {"W65": 0.46, "C118": -0.33, "S119": -0.9}, "work_function_eV": 2.84, "dipole_e_Å": 1.81, "other_bonds_since_the_reactants": "W81–S119 and W82–S135 formed, and W65–S119 parted"}], "vibrations_at_its_top": {"method": "r²SCAN+rVV10, harmonic, with imaginary wavenumbers written as negative", "moving_atoms": "CH2SW", "zero_point_energy_less_the_reactants_eV": -0.08, "wavenumbers_per_cm": [3091, 2780, 1369, 1056, 1014, 767, 624, 368, 315, 291, 232, 146, 144, 134, -289]}, "positions_Å": {"the saddle": "W64 2.37 3.78 12.66; W65 2.13 6.57 12.74; W82 -0.40 5.46 12.62; C117 2.91 5.96 16.32; C118 2.07 6.67 15.29; S119 1.12 4.89 14.36; H123 1.14 7.11 15.66; H124 2.65 7.47 14.78", "the path's end": "W64 2.40 3.82 12.63; W65 2.16 6.56 12.87; W81 -0.21 2.75 12.75; W82 -0.40 5.54 12.71; C117 3.10 6.09 16.03; C118 2.49 7.08 15.04; S119 0.91 4.33 14.38; H123 1.48 7.35 15.40; H124 3.06 8.01 15.10"}}, {"sort": "loss of an alkene", "equation": "C₂H₅S* → C₂H₄ + SH*", "reacting_bonds": {"where_the_path's_search_began": "with a hydrogen going to an S atom bonded to one C and three W, for the second molecule that was tried", "bonds_to_form": ["H120–S119"], "bonds_to_break": ["S119–C118", "C117–H120"]}, "outcome": "Three saddles were found on the path. The path gave no sound product, so that was searched for apart, with the potential, and relaxed by DFT.", "doubts": ["Some of these results are doubtful; see the notes after them."], "values": [{"quantity": "energy of the highest saddle, from the surface before it", "eV": {"optB88-vdW": 1.57, "rev-vdW-DF2": 1.38, "RPBE": 1.91}}, {"quantity": "largest rise to a saddle on the path itself, between the two states that give it in r²SCAN+rVV10", "definition": "The energy of saddle 3 less that of intermediate 4. It's the path's largest rise from a minimum to a later saddle.", "eV": {"r²SCAN+rVV10": 2.26, "optB88-vdW": 2.09, "rev-vdW-DF2": 2.08, "RPBE": 2.11}, "agreement": "The slab's 3 methods with dispersion span 0.18 eV, or 8% of r²SCAN+rVV10's value."}, {"quantity": "reaction energy with all the products on the surface, from the surface before it", "eV": {"optB88-vdW": 1.24, "rev-vdW-DF2": 1.11, "RPBE": 1.65}}, {"quantity": "reaction energy with the by-product in the gas, from the surface before it", "eV": {"optB88-vdW": 1.04, "rev-vdW-DF2": 1.07, "RPBE": 0.23}}], "notes": ["Where two minima follow each other on the path, the saddle between them wasn't located. They can differ in conformation or in bonding."], "states": [{"state": "saddle 3", "is": "a saddle", "lengths_Å": {"H120–S119": 1.5, "S119–C118": 3.41, "C117–H120": 2.05}, "angles_deg": {"C118–S119–H120": 23, "C117–H120–S119": 177}, "imaginary_wavenumber_per_cm": 100, "bonded_neighbours_Å": {"C117": "H121 1.09, H122 1.10, C118 1.48, W65 2.30, W70 2.43", "C118": "H123 1.09, H124 1.10, C117 1.48, W65 2.23, W71 2.47", "S119": "H120 1.50, W64 2.37, W82 2.45, W65 2.72, W81 2.90", "H120": "S119 1.50, W65 1.87"}, "bader_charges_e": {"C117": -0.37, "S119": -0.66, "H120": -0.09}, "work_function_eV": 2.69, "dipole_e_Å": 1.93, "other_bonds_since_the_reactants": "W65–C117, W65–C118, W65–H120, W70–C117, W71–C118, W71–H124 and W82–S135 formed"}, {"state": "the path's end", "is": "a minimum", "lengths_Å": {"H120–S119": 1.41, "S119–C118": 3.11, "C117–H120": 2.89}, "bonded_neighbours_Å": {"C117": "H121 1.09, H122 1.10, C118 1.47, W65 2.26, W70 2.49", "C118": "H123 1.09, H124 1.10, C117 1.47, W65 2.23, W71 2.47", "S119": "H120 1.41, W64 2.41, W82 2.44, W65 2.58, W81 2.99", "H120": "S119 1.41"}, "bader_charges_e": {"C117": -0.37, "S119": -0.68, "H120": -0.04}, "work_function_eV": 2.74, "dipole_e_Å": 1.88, "other_bonds_since_the_reactants": "W65–C117, W65–C118, W70–C117 and W71–C118 formed"}, {"state": "the settled product", "bonded_neighbours_Å": {"C117": "H120 1.09, H121 1.09, H122 1.09, C118 1.51", "C118": "H124 1.09, H123 1.09, C117 1.51, S119 1.87", "S119": "C118 1.87, W82 2.43, W65 2.44, W64 2.50", "H120": "C117 1.09"}, "bader_charges_e": {"C117": 0.04, "C118": -0.04, "S119": -0.69, "H120": 0.01}, "work_function_eV": 2.95, "dipole_e_Å": 1.72}], "notes_on_the_results": {"doubts": ["The surface after the step isn't the equation's product, since H120–S119 parted again as it relaxed."]}}], "rates": {"about": "Rates are by transition-state theory, from each named method's energies on r²SCAN+rVV10's structures, with a value for each temperature. The spread is the range of the methods' logarithms. rev-vdW-DF2 and optB88-vdW are close kin, so their agreement shows little. Gases are ideal, with their translation, rigid rotation, symmetry number and spin. Calculated vibrations are r²SCAN+rVV10's harmonic ones, of the whole molecule and of the surface's light atoms that it engages. A small imaginary one counts as real, and any under 50 cm⁻¹ is raised to that. Estimated vibrations come from a rule of ours, which turns a gas's rigid motions into soft vibrations and is fitted to calculated ones, so their prefactors are only typical ones. On 919 calculated states, most of them outside that fit, it misses the free energy's thermal part by 12% on average (about 13-fold in a rate at 280 °C), and by far more with bulky ligands, so it's shifted to match a like calculated state where there is one. Every site is taken to cover 0.2 nm², to match the calculated one, to ignore its neighbours and to trap each molecule that strikes it while it's empty. Desorption follows from that by detailed balance. “At once” marks a constant over kT/h, about 10¹³ s⁻¹, where this theory fails and no spread is given. A reaction's rate is how fast an unreacted site is converted for good, if that were its only reaction. A product can fall back until its by-product leaves, or until a further step uses it up, which is assumed to take a second. Only the time that a site spends unreacted is counted, so a rate can exceed that step's. A layer's group that leaves as a molecule counts as lost only once it's in the gas. Tunnelling, other conformers and a weakly bound molecule's free gliding are left out, so the spread isn't the whole error. These are single steps on an ideal face, and not rates of growth.", "celsius": [150, 250, 350, 450], "reactions": [{"equation": "C₂H₅S* → C₂H₅* + S*", "note": "By r²SCAN+rVV10 at 150 °C its product mostly falls back, so its rate rests on the assumed further step, and would be higher if that is quicker, as when its parts move apart on the metal or one of them desorbs.", "vibrations": "calculated and estimated", "over_its_transition_state": {"log10_prefactor_per_second_at_250_C": 13.1, "arrhenius_activation_energy_eV_at_250_C": {"r²SCAN+rVV10": 0.21, "rev-vdW-DF2": 0.21, "optB88-vdW": 0.26}, "log10_rate_constant_per_second": {"rev-vdW-DF2": [10.6], "optB88-vdW": [10.0, 10.6, 11.0, 11.3]}}, "log10_reverse_rate_constant_per_second": {"rev-vdW-DF2": [1.4, 3.7, 5.3, 6.4], "optB88-vdW": [0.9, 3.3, 4.9, 6.1]}, "log10_rate_of_first_reaching_its_product_per_site_per_second": {"rev-vdW-DF2": [10.6, 11.6], "optB88-vdW": [10.0, 10.6, 11.0, 11.3]}, "log10_rate_per_site_per_second_if_it_were_the_only_reaction": {"rev-vdW-DF2": [9.2, 7.4, 6.2, 5.2], "optB88-vdW": [9.1, 7.3, 6.1, 5.2]}}, {"equation": "C₂H₅S* → C₂H₄ + SH*", "note": "Its path passes through a minimum at -0.84 eV in r²SCAN+rVV10, and its rate includes the wait there, with another state's vibrations standing in for that minimum's.", "vibrations": "estimated", "over_its_transition_state": {"log10_prefactor_per_second_at_250_C": 13.1, "log10_rate_constant_per_second": {"rev-vdW-DF2": [-2.1, 2.8, 4.2], "optB88-vdW": [-4.4, -1.1, 1.2]}}, "log10_rate_per_site_per_second_if_it_were_the_only_reaction": {"rev-vdW-DF2": [-10.8, -6.3, -3.2, -1.0], "optB88-vdW": [-7.8, -4.5, -2.0]}}]}, "notes_on_the_results": {"doubts": ["The layer is crowded, in that its weakest molecule gains 1.1 eV less than a lone one in r²SCAN+rVV10. Any one molecule's loss can relieve that, so a fast loss may only thin the layer.", "In C₂H₅S* → C₂H₅* + S* nothing was followed to the gas. Its products lie where the path ended, which may be far above their lowest places. So the molecule may decompose nearly as fast as it crosses that top.", "Some states of C₂H₅S* → C₂H₄ + SH* were found at another of the layer's molecules than its first path, so the atoms that are listed for those may be a bystander's."]}, "run_times": ["r²SCAN+rVV10 relaxation, with the learned potential PET-MAD choosing the steps, 5 runs (142 to 148 atoms): 201 to 3,614 s each on 16 vCPUs (AMD EPYC, Intel Xeon).", "r²SCAN+rVV10 single point, with a search for lower electronic states, 17 runs (142 to 148 atoms): 780 to 4,082 s each on 16 vCPUs (AMD EPYC, Intel Xeon).", "search for the step's paths with the learned potential PET-MAD and D3(BJ), 2 runs (148 atoms): 4,230 to 4,238 s each on 32 vCPUs (AMD EPYC, Intel Xeon).", "r²SCAN+rVV10 search for saddles and their ends in the DFT code, with the learned potential PET-MAD choosing the steps, 2 runs (148 atoms): 2,752 to 7,124 s each on 16 vCPUs (AMD EPYC, Intel Xeon).", "rev-vdW-DF2 single point, with a search for lower electronic states, 2 runs (142 to 148 atoms): 843 to 1,353 s each on 16 vCPUs (AMD EPYC, Intel Xeon).", "optB88-vdW single point, with a search for lower electronic states, 2 runs (142 to 148 atoms): 470 to 672 s each on 16 vCPUs (AMD EPYC).", "RPBE single point, with a search for lower electronic states, 2 runs (142 to 148 atoms): 535 to 1,590 s each on 16 vCPUs (AMD EPYC, Intel Xeon).", "rev-vdW-DF2 single points on 2 structures in the DFT code, with a search for lower electronic states (148 atoms): 1,278 s on 16 vCPUs (Intel Xeon).", "optB88-vdW single points on 2 structures in the DFT code, with a search for lower electronic states (148 atoms): 3,429 s on 16 vCPUs (Intel Xeon).", "RPBE single points on 2 structures in the DFT code, with a search for lower electronic states (148 atoms): 1,064 s on 16 vCPUs (AMD EPYC).", "r²SCAN+rVV10 relaxation of a molecule in the DFT code, with the learned potential PET-MAD choosing the steps (6 atoms): 33 s on 8 vCPUs (Intel Xeon).", "r²SCAN+rVV10 single point of a molecule in the DFT code, with a search for lower electronic states (6 atoms): 36 s on 8 vCPUs (Intel Xeon).", "search for the lowest product with the learned potential PET-MAD and D3(BJ) (148 atoms): 667 s on 32 vCPUs (AMD EPYC).", "rev-vdW-DF2 single point of a molecule in the DFT code, with a search for lower electronic states (6 atoms): 29 s on 8 vCPUs (Intel Xeon).", "optB88-vdW single point of a molecule in the DFT code, with a search for lower electronic states (6 atoms): 29 s on 8 vCPUs (Intel Xeon).", "RPBE single point of a molecule in the DFT code, with a search for lower electronic states (6 atoms): 18 s on 8 vCPUs (Intel Xeon).", "rev-vdW-DF2 single points on 7 structures in the DFT code, with a search for lower electronic states (148 atoms): 3,050 s on 16 vCPUs (AMD EPYC).", "optB88-vdW single points on 7 structures in the DFT code, with a search for lower electronic states (148 atoms): 3,670 s on 16 vCPUs (AMD EPYC).", "RPBE single points on 7 structures in the DFT code, with a search for lower electronic states (148 atoms): 3,958 s on 16 vCPUs (Intel Xeon).", "r²SCAN+rVV10 force constants by finite differences in the DFT code, 2 runs (148 atoms): 3,685 to 4,292 s each on 16 vCPUs (Intel Xeon)."]}